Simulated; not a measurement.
{"subject": "Segregation of Ru in place of Si to the (114)[1-10] symmetric tilt boundary of WSi2 (C11b)", "series": ["Guests in place of Si at the (114)[1-10] symmetric tilt boundary of WSi2 (C11b), in which the guest changes", "Ru in place of Si at the grain boundaries of WSi2 (C11b), in which the boundary changes"], "method": "Plane-wave PAW r²SCAN, at a cutoff of 450 eV, with no spin–orbit coupling, zero-point energy or entropy. The periodic cell has 144 sites and one guest for every 0.82 nm² of the boundary, 9.1 Å from its images. Its size is fixed, and its second boundary, whose atoms are held, is 12.0 Å away. The learned potential PET-MAD proposed forms at the boundary from 63 starts. r²SCAN relaxed 6 of those forms, mostly the likeliest to be lowest. The perfect crystal, in a cell of 81 sites, was searched likewise. Throughout, the perfect crystal included, the guest replaces one Si atom. It may prefer another sort of site, which isn't compared here. A guest beside a vacancy wasn't tried, and a large one may lie lower there. Relaxations ran to 0.015 eV/Å, looser than the program's default, on 4 k-points with a Gaussian smearing of 0.25 eV. Each energy is a single point on 29 k-points, at a smearing of 0.15 eV, with a search for lower electronic states, extrapolated to no smearing. In those the program solves a few k-points and interpolates to the rest, which isn't its default, and the search's trials take a coarser mesh. The other cells' meshes are about as dense. The other methods are such single points on r²SCAN's lowest structures, scaled to their own volume of WSi2: PBEsol (360 eV, lengths × 0.9988) and RPBE (360 eV, lengths × 1.011). Neighbours are an element's atoms up to 1.25 times as far as its nearest. A Bader charge is left out where the program warned that the basins are ill-defined. A segregation energy is a form's energy less that of the guest's lowest form in the perfect crystal, so a negative one means that the boundary binds it. The perfect crystal's lowest form was also relaxed in r²SCAN in a cell of 432 sites. That changes its lowest energy by -0.05 eV in r²SCAN, -0.03 eV in PBEsol and -0.04 eV in RPBE, and the segregation energies count from there. Whether the guest would dissolve or precipitate isn't tested.", "known_errors": "In our tests on 6 cases in conducting compounds, twice the area moved the lowest segregation energy by 0.03 eV on average (3% of the mean size, and at most 0.05 eV), and the change in the work of separation by 0.02 eV on average (2% of the mean size, and at most 0.03 eV). Harder searches on other potentials found a form over 0.05 eV lower, in the bulk or at the boundary, in 1 of 20 random cases, and on the faces in 1 of 20. The wider cells were of NiAl, RuAl and TiN, the searches were in those, ZrN and TaN, and neither had a silicide or an antisite. In MoSi2 and WSi2 a defect's energy can converge slowly with the cell's size. So a weak binding's sign may differ at a lower coverage. ", "lab_check": "Too few measurements could be compared to pass or fail our segregation energies in conducting compounds. Against the only one, a loosely measured free energy in NiAl, r²SCAN bound the guest too strongly, by 438% of the measured size.", "clean_boundary": {"method": "r²SCAN", "crystal": "C11b", "disorientation_deg": 81.48, "energy_J_m2": 2.038, "excess_volume_A": 0.17, "work_of_separation_J_m2": 3.56, "roomiest_hole_radius_A": 2.04, "roomiest_hole_radius_in_the_bulk_A": 1.74, "repeat_in_coincidence_cells": 1, "found_by": "A search of 1,028 trials on interatomic potentials, ranked by the learned PET-MAD, varied the grains' slide, the boundary's number of atoms and its repeat, at the crystal's composition. r²SCAN relaxed the lowest candidates, and this is the lowest of those that ended soundly, or the simplest that ties with it. Another form lies within 3% of its energy."}, "in_the_perfect_crystal": [{"form": "in place of Si", "r²SCAN": {"site_without_the_guest": {"neighbours": "9 Si at a mean 2.88 Å and 5 W at a mean 2.61 Å", "Voronoi_volume_A3": 13.4}, "guest_to_neighbours_A": {"W": [2.51, 2.72, 2.72, 2.73, 2.73], "Si": [2.53, 2.53, 2.53, 2.53, 2.67]}, "guest_Voronoi_volume_A3": 13.4, "largest_move_of_the_host_A": 0.07, "guest_Bader_charge_e": -0.52}}], "at_the_boundary": [{"form": "in place of Si, 0.2 Å from the plane", "such_places_per_nm2": 3.68, "r²SCAN": {"site_without_the_guest": {"neighbours": "5 Si at a mean 2.51 Å and 4 W at a mean 2.65 Å", "Voronoi_volume_A3": 13.5}, "guest_off_that_site_A": 0.45, "guest_to_neighbours_A": {"Si": [2.25, 2.33, 2.36, 2.44, 2.44], "W": [2.68, 2.77, 2.79, 3.18, 3.34]}, "guest_Voronoi_volume_A3": 13.2, "largest_move_of_the_host_A": 0.38, "guest_Bader_charge_e": -1.32, "segregation_energy_eV": -3.67}}, {"form": "in place of Si, 0.7 Å from the plane", "such_places_per_nm2": 3.68, "r²SCAN": {"site_without_the_guest": {"neighbours": "6 Si at a mean 2.59 Å and 4 W at a mean 2.60 Å", "Voronoi_volume_A3": 13.3}, "guest_off_that_site_A": 0.34, "guest_to_neighbours_A": {"Si": [2.24, 2.32, 2.47, 2.62, 2.73], "W": [2.61, 2.74, 2.74, 2.9]}, "guest_Voronoi_volume_A3": 14.0, "largest_move_of_the_host_A": 0.29, "guest_Bader_charge_e": -1.06, "segregation_energy_eV": -2.95}}, {"form": "in place of Si, 0.6 Å from the plane (the roomiest site)", "such_places_per_nm2": 3.68, "r²SCAN": {"site_without_the_guest": {"neighbours": "3 Si at a mean 2.56 Å and 5 W at a mean 2.61 Å", "Voronoi_volume_A3": 14.6}, "guest_off_that_site_A": 1.21, "guest_to_neighbours_A": {"Si": [2.33, 2.38, 2.49, 2.49, 2.64, 2.7], "W": [2.66, 2.82, 2.94, 3.09, 3.2]}, "guest_Voronoi_volume_A3": 14.6, "largest_move_of_the_host_A": 0.27, "segregation_energy_eV": -2.59}}, {"form": "in place of Si, 1.7 Å from the plane", "such_places_per_nm2": 3.68, "r²SCAN": {"site_without_the_guest": {"neighbours": "6 Si at a mean 2.62 Å and 4 W at a mean 2.60 Å", "Voronoi_volume_A3": 13.4}, "guest_off_that_site_A": 0.44, "guest_to_neighbours_A": {"Si": [2.29, 2.34, 2.4, 2.43, 2.65, 2.7], "W": [2.61, 2.82, 2.93, 2.93]}, "guest_Voronoi_volume_A3": 13.3, "largest_move_of_the_host_A": 0.33, "guest_Bader_charge_e": -1.13, "segregation_energy_eV": -2.38}}, {"form": "in place of Si, 1.6 Å from the plane (the tightest site)", "such_places_per_nm2": 3.68, "r²SCAN": {"site_without_the_guest": {"neighbours": "4 Si at a mean 2.48 Å and 5 W at a mean 2.61 Å", "Voronoi_volume_A3": 13.1}, "guest_off_that_site_A": 0.32, "guest_to_neighbours_A": {"Si": [2.29, 2.29, 2.52, 2.77, 2.78], "W": [2.56, 2.7, 2.72, 2.76, 2.85]}, "guest_Voronoi_volume_A3": 13.6, "largest_move_of_the_host_A": 0.23, "guest_Bader_charge_e": -0.92, "segregation_energy_eV": -1.71}}], "lowest_form": {"segregation_energy_eV": {"r²SCAN": -3.67, "PBEsol": -3.38, "RPBE": -3.22}, "agreement": "The methods agree on the sign. In r²SCAN, PBEsol and RPBE the boundary binds the guest. They span 0.45 eV, or 12% of the largest."}, "cohesion": {"method": "The cell is parted at the weakest cut that was found for the clean boundary (others may be as weak) by 13 Å of vacuum, with a dipole correction, and relaxed. The change in the work of separation is the guest's energy on the faces less that in its lowest form at the boundary (Rice and Wang's measure), so a positive one strengthens it and a negative one embrittles it. This is ideal brittle parting, with no plasticity, and it matters only as far as the guest gathers there. r²SCAN relaxed 5 of the potential's forms on the faces.", "lab_check": "Too few measurements could be compared to pass or fail our changes to cohesion in conducting compounds. r²SCAN had the right sign for 0 of 2 guests that mechanical tests find to strengthen NiAl's boundaries, or for 2 of 2 with the guest left where the cut finds it. No other compound was checked.", "with_the_guest_in_its_lowest_form_on_or_just_under_either_face": {"form": "in place of Si, 1.5 Å beneath the outermost plane of a face that ends in Si", "r²SCAN": {"site_without_the_guest": {"neighbours": "5 Si at a mean 2.52 Å and 4 W at a mean 2.69 Å", "Voronoi_volume_A3": 15.3}, "guest_off_that_site_A": 0.48, "guest_to_neighbours_A": {"Si": [2.25, 2.35, 2.58, 2.59], "W": [2.73, 2.81, 2.82, 3.26]}, "guest_Voronoi_volume_A3": 19.4, "largest_move_of_the_host_A": 0.35, "guest_Bader_charge_e": -0.83, "change_in_work_function_eV": 0.01, "segregation_energy_eV": -2.57}, "change_in_work_of_separation_eV_per_guest": {"r²SCAN": 1.11, "PBEsol": 1.08, "RPBE": 1.06}, "at_this_coverage": {"r²SCAN": {"J_m2": 0.22, "percent_of_the_clean_work": 6.1}}, "agreement": "The methods agree on the sign. In r²SCAN, PBEsol and RPBE it raises the work of separation of the boundary. They span 0.05 eV, or 5% of the largest."}, "with_the_guest_left_where_that_cut_finds_it": {"form": "0.4 Å beneath the outermost plane of a face that ends in Si, though open to the vacuum, with one Si site left empty on the other face", "r²SCAN": {"site_without_the_guest": {"neighbours": "1 Si at a mean 2.32 Å and 3 W at a mean 2.58 Å"}, "guest_to_neighbours_A": {"Si": [2.31, 2.51, 2.63, 2.64, 2.77], "W": [2.79, 2.8]}, "largest_move_of_the_host_A": 0.58, "guest_Bader_charge_e": -0.58, "change_in_work_function_eV": -0.05, "segregation_energy_eV": -2.3}, "change_in_work_of_separation_eV_per_guest": {"r²SCAN": 1.38, "PBEsol": 1.24, "RPBE": 1.29}, "at_this_coverage": {"r²SCAN": {"J_m2": 0.27, "percent_of_the_clean_work": 7.6}}, "agreement": "The methods agree on the sign. In r²SCAN, PBEsol and RPBE it raises the work of this parting, which isn't the easiest. They span 0.14 eV, or 10% of the largest."}}, "structure": {"about": "The lowest form at the boundary, relaxed in r²SCAN, in Å, from the guest outwards. The boundary is normal to z.", "cell": [[6.813, -5.988, 0.0], [6.813, 5.988, 0.0], [0.0, 0.0, 24.01]], "atoms": "Ru 0.00 0.00 0.00; Si -1.66 1.46 0.37; Si 0.93 -0.58 2.06; Si -1.26 -1.64 -1.14; Si 1.27 -0.60 -1.99; Si -1.56 -1.45 1.18; W 1.17 -2.41 -0.04; W 1.26 1.95 -1.51; W 0.77 2.13 1.62; Si 2.82 1.26 0.55; W -1.00 0.17 -3.01; W -1.47 0.36 2.98; Si 3.15 -1.42 1.17; Si -0.99 2.72 -2.45; Si 3.35 -1.57 -1.20; Si -3.24 -0.64 -2.11; Si 0.76 -3.10 2.51; W -1.30 3.87 0.03; W -3.23 1.98 -1.58; Si -1.50 2.92 2.52; Si 0.78 1.20 4.00; W -3.67 -2.20 0.07; Si -3.73 -0.50 2.07; Si 1.33 -3.26 -2.48; Si 1.30 1.05 -3.97; W 3.07 0.32 3.06; Si -4.33 0.21 -0.26; Si -0.95 -2.39 -3.54; W -0.86 -4.05 -1.58; Si -1.50 -2.24 3.57; W -1.55 -3.93 1.62; W -3.82 2.03 1.58; Si 1.02 4.39 -1.19; W 3.55 0.21 -3.04; Si 4.76 0.29 -0.24; W 0.76 -1.37 4.51; Si 0.83 4.60 1.20; Si 0.60 -4.77 0.57; Si 3.03 2.90 2.56; W 1.32 -1.52 -4.49; Si 3.56 2.69 -2.38; Si 1.32 3.59 -3.53; Si 3.04 -2.26 3.58; Si 0.77 3.76 3.58; Si -3.23 1.07 -4.00; Si -0.96 1.90 -4.98; Si 3.58 -2.37 -3.56; Si -0.94 -0.67 -5.46; Si -3.75 1.18 4.02; Si -1.51 2.05 5.02; Si -1.50 -0.51 5.49; W -3.22 -1.53 -4.50; Si 5.37 -0.50 2.08; W -3.77 -1.36 4.54; Si 3.03 2.06 5.04; Si 5.86 -0.61 -2.12; Si 3.03 -0.52 5.52; W -5.52 0.18 -3.06; W -0.96 4.46 -4.50; Si -0.96 -4.92 -4.01; Si 3.59 1.91 -4.98; Si 0.76 -3.93 5.03; Si 3.59 -0.66 -5.46; Si 0.74 0.32 6.53; Si 1.32 -4.08 -5.00; Si 1.33 0.18 -6.48; W -1.52 4.61 4.53; W 0.75 2.89 6.00; W 1.32 2.75 -5.98; W -6.03 0.35 3.07; Si 5.33 1.20 4.04; W -0.94 -3.24 -6.00; W -1.52 -3.09 6.01; Si -3.21 0.18 -6.48; W -3.21 2.75 -5.99; W 3.02 -3.09 6.00; Si 0.74 -2.25 7.01; Si 1.34 -2.39 -6.95; Si -3.80 0.32 6.53; W -0.92 1.03 -7.46; W -1.54 1.19 7.49; Si -5.49 -0.67 -5.47; Si -0.94 3.59 -6.96; Si -3.21 -2.40 -6.96; Si -1.53 3.74 7.01; W 3.00 1.19 7.50; Si -0.93 -1.54 -7.98; Si -6.06 -0.52 5.52; Si -1.53 -1.40 7.99; Si -3.80 -2.25 7.02; W 3.62 1.03 -7.47; Si 5.29 0.32 6.54; Si 3.01 -1.41 7.99; Si 0.71 2.05 8.45; Si 1.35 1.89 -8.42; Si 5.88 0.18 -6.49; Si 3.61 -1.54 -7.98; W 0.73 -4.80 7.51; W 0.76 -0.52 8.96; W 1.35 -0.69 -8.95; Si -3.19 1.89 -8.42; Si 1.34 4.44 -7.97; Si 0.74 4.58 7.99; W -5.47 1.02 -7.47; Si -0.92 -4.09 -8.42; Si -1.56 -3.93 8.45; Si -3.83 2.05 8.45; W -3.19 -0.69 -8.96; W -3.78 -0.52 8.97; Si -0.90 2.73 -9.45; Si -0.95 0.14 -9.93; Si -1.55 0.29 9.89; Si 1.37 -3.26 -9.45; Si 0.68 -3.05 9.60; Si -1.59 2.94 9.60; Si 2.99 0.29 9.89; W 5.30 -0.53 8.97; Si 2.95 2.94 9.60; Si 3.64 2.73 -9.45; Si 3.60 0.14 -9.93; W -0.85 -2.41 -10.41; W 5.89 -0.69 -8.96; W -1.65 -2.27 10.42; Si 1.32 1.05 -10.82; Si 1.05 1.30 10.83; W 2.90 -2.27 10.42; W 0.63 3.72 10.42; W 1.42 3.57 -10.41; W 3.69 -2.41 -10.41; Si -3.22 1.05 -10.82; Si -5.49 0.14 -9.93; Si -3.49 1.30 10.83; Si -6.09 0.29 9.89; Si 1.51 -1.67 -11.44; Si -0.37 -0.60 11.69; Si -1.22 -4.68 10.83; Si -0.95 -4.94 -10.82; Si -3.03 -1.67 -11.44; W -1.08 1.82 -11.94; Si -0.76 4.32 -11.44; Si 4.17 -0.60 11.69; W 3.46 1.82 -11.94; Si -4.91 -0.60 11.69; W 1.19 -4.17 -11.94"}, "run_times": ["relaxations with the learned potential PET-MAD, which propose the guest's sites, 3 runs (81 to 144 atoms): 49 to 298 s each on 16 vCPUs (AMD EPYC, Intel Xeon).", "r²SCAN relaxation, 19 runs (81 to 144 atoms): 44 to 808 s each on 8 vCPUs (AMD EPYC, AMD EPYC 9755, Intel Xeon).", "r²SCAN single point, with a search for lower electronic states, in the DFT code, 4 runs (81 atoms): 245 to 402 s each on 8 vCPUs (AMD EPYC, Intel Xeon).", "PBEsol stresses of the perfect crystal, for its lattice, in the DFT code (3 atoms): 22 s on 16 vCPUs (AMD EPYC).", "PBEsol single point, with a search for lower electronic states, in the DFT code, 4 runs (81 atoms): 102 to 329 s each on 8 vCPUs (AMD EPYC, Intel Xeon).", "RPBE stresses of the perfect crystal, for its lattice, in the DFT code (3 atoms): 25 s on 16 vCPUs (AMD EPYC).", "RPBE single point, with a search for lower electronic states, in the DFT code, 4 runs (81 atoms): 116 to 335 s each on 8 vCPUs (AMD EPYC, Intel Xeon, Intel Xeon Platinum 8259CL).", "r²SCAN single point, with a search for lower electronic states, in the DFT code, 9 runs (144 atoms): 393 to 2,228 s each on 16 vCPUs (AMD EPYC, Intel Xeon).", "PBEsol single point, with a search for lower electronic states, in the DFT code, 3 runs (144 to 432 atoms): 17 to 33 s each on one H100.", "PBEsol single point, with a search for lower electronic states, in the DFT code, 4 runs (144 atoms): 161 to 844 s each on 16 vCPUs (AMD EPYC, Intel Xeon, Intel Xeon Platinum 8259CL).", "RPBE single point, with a search for lower electronic states, in the DFT code, 4 runs (144 to 432 atoms): 18 to 37 s each on one H100.", "RPBE single point, with a search for lower electronic states, in the DFT code, 3 runs (144 atoms): 179 to 299 s each on 16 vCPUs (AMD EPYC, Intel Xeon).", "r²SCAN relaxation (432 atoms): 22 s on one H100.", "r²SCAN single point, with a search for lower electronic states, in the DFT code, 2 runs (432 atoms): 64 to 94 s each on one H100."]}